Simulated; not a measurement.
{"material": "A free film of polar orthorhombic (Pmn2₁) HfO2 with (110) faces, 5 layers of cations thick, at its crystal's own lattice, with 2 × (H2O taken up) on each face of the cell", "series": ["A free film of HfO2 with faces that come from the fluorite cube's {111}, 5 layers of cations thick, at its crystal's own lattice, with 2 × (H2O taken up) on each face of the cell. What changes is the phase and its face.", "A free film of polar orthorhombic (Pmn2₁) HfO2 with (110) faces, 5 layers of cations thick, at its crystal's own lattice, with both faces ended alike. What changes is the ending.", "A free film of polar orthorhombic (Pmn2₁) HfO2 with (110) faces, 5 layers of cations thick, at its crystal's own lattice, with n × (H2O taken up) on each face of the cell. What changes is the number n."], "method": "Plane-wave PAW DFT in VASP 6.6.1, with static nuclei and a 600 eV cutoff, on a neutral periodic film of Hf20O44H8 with 14 Å of vacuum and a dipole correction. It was cut from the crystal's r²SCAN+rVV10 structure (indexed on a cell of 3.406, 5.131 and 3.787 Å at 90.0°, 90.0° and 90.0°), with a face of 7.230 × 7.230 Å at 63.2°. Energies are on a 1×2 k-mesh that is shifted off Γ. Levels are on a 2×2 one with Γ, which can miss a band's edge, and so are HSE06's energies, as differences from r²SCAN+rVV10's. One-shot HSE06 is HSE06's energy and levels on r²SCAN+rVV10's orbitals, without self-consistency. There is no vibrational energy, substrate or electrode. The learned potential PET-MAD, with an electrostatic term of ours, relaxed 588 arrangements of a face on 1 cut of the crystal, with the inside held, and then 48 whole films. With its steps, r²SCAN+rVV10 relaxed 3 structures, and this is the lowest that keeps the phase. The others ended +0.01 and +0.02 eV from it. No larger cell was searched, and no other phase unless the film fell into it. Every atom was free, with no symmetry. The other functionals' values are single points on that structure and on its crystal's. By our own marks, a film keeps its phase if at most a twentieth of its middle layers' bonds break, as few are new, and as vectors they lie within 0.35 Å of the crystal's on average. A bond that moves by over 1.2 Å counts as broken.", "known_errors": ["r²SCAN+rVV10's adsorption energies of water, with no vibrations, against 10 heats measured on oxides' powders: 39% off on average (our mark is 25%), and 10 are too large in size; the changes between them are 59% off (mark 50%), and 26 of 33 go the right way. This missed our marks.", "r²SCAN+rVV10's adsorption energies of water and ammonia, with no vibrations, against 6 from thermal desorption off single faces of TiO2 and MgO: 24% off on average (our mark is 25%), and 5 are too large in size; the changes between them are 40% off (mark 50%), and 6 of 6 go the right way. This met our marks.", "r²SCAN+rVV10's surface energies with water, against 7 measured on powders: 62% off on average (our mark is 25%), and 0 are too large in size; the changes between them are 92% off (mark 50%), and 13 of 17 go the right way. This missed our marks.", "The crystals' ionisation energies in HSE06, one-shot or self-consistent, against 9 from photoemission on oxides and GaN: 7% off on average (our mark is 10%), and 3 are too large in size; the changes between them are 71% off (mark 50%), and 24 of 27 go the right way. This missed our marks.", "A search with twice the effort, from another seed, found a lower form, by over 0.02 J/m², in 3 of 34 films with an ending or moved ions that keep their phase. The largest gain was 0.09 J/m², or 8% of their mean surface energy.", "The records give the forms so found, but a film with no such start may have missed as much.", "With hydrogen on the faces, the levels depend on which of several nearly tied arrangements is lowest. In 33 of our first 94 watered films with several forms, those within 0.1 eV of each other differed by over 0.5 eV in the vacuum's step, and by up to 1.9 eV, or 30% of an ionisation energy.", "In PBEsol, Quantum ESPRESSO's energies for each area differ from VASP's by 1.1% on average, in 82 of our bare films.", "On average over the 348 of our bare HfO2 films that had both, one-shot HSE06 differs from self-consistent HSE06 by 0.3% in the energy for each area, +0.05 eV (+0.6%) in the ionisation energy and +0.13 eV (+2.5%) in the gap.", "Another code, our DFT code, with its own PAW files, puts the polar, antipolar and tetragonal crystals' r²SCAN+rVV10 energies over the monoclinic's within 2.1 meV per cation of VASP's, and within 3.5%."], "thickness_at_the_crystal's_density_nm": 1.42, "r²SCAN+rVV10_phase": "Of the 56 bonds that its middle has as cut, it has broken 0, and it has made 0 new. As vectors they lie 0.09 Å from the crystal's. The coordination there is 6.6. So it keeps its phase.", "energies": {"about": "The film's energy over that of its crystal and the gases, for the area of its two faces, so it's their mean. The cell takes up 4 H2O, as free molecules at 0 K.", "surface_energy_J_per_m2": {"r²SCAN+rVV10": 0.541, "r²SCAN": 0.392, "PBEsol": 0.32, "LDA": 0.283, "one-shot HSE06": 0.373, "spread_as_percent_of_the_main_value": 48}, "the_compound's_usual_phase": "monoclinic (P2₁/c)", "the_film's_energy_over_that_phase's_crystal_and_the_gases_meV_per_cation": {"r²SCAN+rVV10": 267.5, "r²SCAN": 239.2, "PBEsol": 208.1, "LDA": 183.4, "one-shot HSE06": 244.7}, "its_own_crystal's_part_of_that_meV_per_cation": {"r²SCAN+rVV10": 109.9, "r²SCAN": 125.0, "PBEsol": 115.1, "LDA": 101.0, "one-shot HSE06": 136.2}, "coverage": "4.29 × (H2O taken up) per nm²", "energy_of_the_change_from_the_bare_film_eV": {"for": "each (H2O taken up)", "r²SCAN+rVV10": -1.627, "r²SCAN": -1.486, "PBEsol": -1.48, "LDA": -1.887, "one-shot HSE06": -1.337, "methods_agree_on_the_sign": "yes"}}, "r²SCAN+rVV10_stress": {"about": "The film's stress beyond its crystal's, as the mean of its two faces. It's positive where a face would shrink, and x is along the cell's first axis.", "surface_stress_N_per_m": {"xx": 1.3, "yy": 2.41, "xy": -1.03}}, "r²SCAN+rVV10_polarisation": {"cations'_mean_shift_against_the_anions_along_x_y_and_the_normal_A": {"in_the_crystal": [0.164, -0.267, 0.0], "in_the_film's_middle": [0.158, -0.256, 0.0]}, "about_that_shift": "The film's is the crystal's, plus the mean change in each middle cation's offset from the centre of the 8 anions that are its nearest in the unstrained crystal. ", "that_shift_in_the_middle_along_the_crystal's_as_percent_of_it": 96}, "levels_eV": {"the_top's_vacuum_over_the_bottom's": {"r²SCAN+rVV10": -0.03, "r²SCAN": -0.03, "PBEsol": -0.03, "LDA": -0.03}, "about_the_edges": "Against the vacuum beside each face. The film's own edges are its last filled and first empty levels, wherever in the film they lie. The crystal's edges are those of the bulk, placed by the mean potential at the middle layers' cations, so they leave out surface states and confinement.", "the_film's_own_edges": {"r²SCAN+rVV10": {"top": {"ionisation_energy": 6.83, "electron_affinity": 2.34}, "bottom": {"ionisation_energy": 6.86, "electron_affinity": 2.37}, "gap": 4.49}, "one-shot HSE06": {"top": {"ionisation_energy": 7.58, "electron_affinity": 1.85}, "bottom": {"ionisation_energy": 7.61, "electron_affinity": 1.88}, "gap": 5.73}}, "the_crystal's_edges": {"r²SCAN+rVV10": {"top": {"ionisation_energy": 6.81, "electron_affinity": 2.54}, "bottom": {"ionisation_energy": 6.84, "electron_affinity": 2.57}, "gap": 4.27}, "one-shot HSE06": {"top": {"ionisation_energy": 7.57, "electron_affinity": 2.06}, "bottom": {"ionisation_energy": 7.6, "electron_affinity": 2.09}, "gap": 5.51}}, "change_in_the_crystal's_ionisation_energy_from_the_bare_film_as_the_faces'_mean": {"r²SCAN+rVV10": -0.35, "one-shot HSE06": -0.36, "methods_agree_on_the_sign": "yes"}}, "r²SCAN+rVV10_structure": {"about": "Coordinations are Hoppe's effective ones, with their weighted bond lengths. An anion's charge is Bader's, with its hydrogens'. A face's anions are those down to 1.2 Å under its outer layer of cations.", "space_group_within_0.05_A": "P1", "its_cut_leaves_two_like_faces": true, "the_crystal": {"coordination": 6.7, "bond_A": 2.128, "bader_charge_e": 2.66, "anions": ["4 O on 3 cations at 2.09 Å, -1.32 e", "4 O on 4 cations at 2.19 Å, -1.34 e"]}, "layers_of_cations_from_the_top": {"coordination": [6.3, 6.6, 6.6, 6.6, 6.3], "bond_A": [2.124, 2.131, 2.126, 2.13, 2.123], "bader_charge_e": [2.66, 2.66, 2.66, 2.66, 2.66]}, "spacings_between_them_A": [2.811, 2.854, 2.853, 2.815], "their_changes_from_the_crystal's_percent": [-0.9, 0.6, 0.5, -0.8], "each_face's_anions_and_any_foreign_ones_inside": {"top": ["3 O on 3 cations at 2.12 Å, -1.31 e", "3 O on 4 cations at 2.21 Å, -1.36 e", "2 OH on 1 cation at 2.05 Å, -0.66 e", "2 OH on 2 cations at 2.12 Å, -0.68 e"], "bottom": ["3 O on 3 cations at 2.12 Å, -1.31 e", "3 O on 4 cations at 2.22 Å, -1.36 e", "2 OH on 1 cation at 2.05 Å, -0.66 e", "2 OH on 2 cations at 2.12 Å, -0.68 e"]}, "cell_A": [[7.23, 0.0, 0.0], [3.262, 6.452, 0.0], [0.0, 0.0, 30.4]], "fractional_positions": {"H": "0.3483 0.2765 0.7702; 0.7288 0.4546 0.7666; 0.4444 0.5086 0.7410; 0.4414 0.0078 0.7353; 0.4586 0.5253 0.2644; 0.9589 0.5218 0.2588; 0.0146 0.2359 0.2332; 0.1901 0.6175 0.2298", "O": "0.6856 0.3701 0.7492; 0.3108 0.2174 0.7455; 0.3041 0.5824 0.7268; 0.5185 0.8670 0.7186; 0.9464 0.9765 0.7088; 0.9274 0.5126 0.7005; 0.1483 0.1335 0.6702; 0.5930 0.1839 0.6668; 0.5637 0.5750 0.6618; 0.1071 0.6791 0.6558; 0.7007 0.8432 0.6250; 0.2456 0.3395 0.6182; 0.8296 0.3017 0.6144; 0.3081 0.8308 0.6105; 0.9439 0.9479 0.5753; 0.4706 0.4497 0.5742; 0.9335 0.5524 0.5659; 0.4346 0.0620 0.5631; 0.0538 0.1895 0.5302; 0.5584 0.6916 0.5298; 0.1711 0.6615 0.5182; 0.6706 0.1602 0.5170; 0.3028 0.2978 0.4827; 0.8096 0.7937 0.4819; 0.2760 0.9116 0.4704; 0.7768 0.4105 0.4698; 0.4074 0.5303 0.4365; 0.9105 0.0367 0.4348; 0.0171 0.4973 0.4254; 0.5188 0.0208 0.4246; 0.6374 0.6580 0.3894; 0.1650 0.1370 0.3856; 0.1265 0.7273 0.3821; 0.6245 0.2631 0.3748; 0.7898 0.8573 0.3440; 0.8905 0.4005 0.3379; 0.2797 0.3767 0.3336; 0.3345 0.8184 0.3295; 0.9559 0.0380 0.2993; 0.4912 0.0220 0.2914; 0.5997 0.4483 0.2811; 0.8855 0.6616 0.2732; 0.2497 0.6555 0.2543; 0.0983 0.2799 0.2507", "Hf": "0.8128 0.2913 0.6884; 0.7899 0.8273 0.6875; 0.2417 0.3739 0.6863; 0.2876 0.8135 0.6832; 0.6394 0.6169 0.5961; 0.6387 0.1369 0.5959; 0.1433 0.1385 0.5946; 0.1553 0.6351 0.5889; 0.9842 0.9730 0.5014; 0.4933 0.4681 0.5006; 0.9960 0.4747 0.4994; 0.4973 0.9814 0.4986; 0.8333 0.8124 0.4107; 0.3304 0.8246 0.4060; 0.3304 0.3264 0.4044; 0.8502 0.3272 0.4034; 0.6538 0.6788 0.3167; 0.0952 0.7232 0.3138; 0.6427 0.1765 0.3122; 0.1765 0.1534 0.3115"}}, "run_times": ["a crystal's r²SCAN+rVV10 relaxation in VASP, with steps from PET-MAD (12 atoms): 437 s on 8 vCPUs (AMD EPYC).", "a search of the faces with the learned potential PET-MAD, 5 runs (60 to 72 atoms): 165 to 700 s each on 16 vCPUs (AMD EPYC, Intel Xeon).", "a film's r²SCAN+rVV10 relaxation in VASP, with steps from PET-MAD, 6 runs (60 to 72 atoms): 568 to 1,122 s each on 16 vCPUs (AMD EPYC, Intel Xeon).", "relaxations with the learned potential PET-MAD, 2 runs (60 to 72 atoms): 39 to 41 s each on 8 vCPUs (AMD EPYC, Intel Xeon).", "a film's single points in VASP, in r²SCAN+rVV10, r²SCAN, PBEsol and the LDA, with Bader's charges by critic2, 2 runs (60 to 72 atoms): 780 to 1,235 s each on 16 vCPUs (AMD EPYC, Intel Xeon).", "a film's one-shot HSE06 single point in VASP, after one in r²SCAN+rVV10 (72 atoms): 694 s on 32 vCPUs (Intel Xeon).", "a crystal's single points in VASP, in r²SCAN+rVV10, r²SCAN, PBEsol and the LDA, with Bader's charges by critic2, 2 runs (12 atoms): 237 to 302 s each on 8 vCPUs (AMD EPYC).", "a crystal's one-shot HSE06 single point in VASP, after one in r²SCAN+rVV10, 3 runs (12 atoms): 135 to 234 s each on 8 vCPUs (AMD EPYC).", "a crystal's r²SCAN+rVV10 relaxation in VASP, with steps from PET-MAD (12 atoms): 473 s on 16 vCPUs (AMD EPYC).", "a crystal's single points in VASP, in r²SCAN+rVV10, r²SCAN, PBEsol and the LDA, with Bader's charges by critic2 (12 atoms): 176 s on 16 vCPUs (AMD EPYC).", "a film's one-shot HSE06 single point in VASP, after one in r²SCAN+rVV10 (60 atoms): 1,463 s on 16 vCPUs (AMD EPYC).", "a molecule's r²SCAN+rVV10 relaxation in VASP, and its single points in the other functionals (3 atoms): 457 s on 16 vCPUs (AMD EPYC)."]}